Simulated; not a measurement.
{"series": "The ions of MoMe₃₋ₙClₙ, in the gas", "what_changes": "the number of Me ligands that Cl replaces, n", "about": "These values are gathered from the members' own records, and the series may have further members that aren't given here. A pair of members is compared in the methods that have both. The methods disagree on it if two put it in opposite orders, each by more than any stated margin, and it's otherwise too close to tell if one is within that margin. Signs are counted likewise. A percentage is null where the mean size is within the margin. Agreement between methods doesn't show that they're right.", "quantities": [{"quantity": "the vertical ionisation energy, in eV", "methods_and_checks": ["Single points in PySCF, in a triple-zeta basis with diffuse functions (quadruple zeta for CCSD(T)), on ωB97X-D3(BJ) structures, with a shared spin–orbit shift and, unless the value is vertical, zero-point energy. A member may never have been made. The check that follows covers only the members that are marked as within it. On 24 measured vertical ionisation energies of transition metals' compounds (d⁰ and d¹⁰ halides and oxides, metallocenes and two carbonyls), ωB97M-V is off by a mean of 0.22 eV (2.3%), which passes the limit of 5% that was set beforehand, as do its trends."], "members": [{"member": "MoMe3", "ωB97M-V": 7.64, "PBE0-D3(BJ)": 7.64, "r²SCAN-D4": 7.59, "B2GP-PLYP-D3(BJ)": 7.62, "CCSD(T)": 7.72}, {"member": "MoMeCl2", "ωB97M-V": 8.69, "PBE0-D3(BJ)": 8.58, "r²SCAN-D4": 8.36, "B2GP-PLYP-D3(BJ)": 8.5, "CCSD(T)": 8.57}, {"member": "MoCl3", "ωB97M-V": 9.31, "PBE0-D3(BJ)": 9.18, "r²SCAN-D4": 8.9, "B2GP-PLYP-D3(BJ)": 9.03, "CCSD(T)": 9.13}], "agreement": {"margin": 0.05, "all methods": {"on_each_member's_sign": {"agree": 3, "disagree": 0}, "on_each_pair's_order": {"agree": 3, "disagree": 0}}, "PBE0-D3(BJ) against ωB97M-V": {"on_each_member's_sign": {"agree": 3, "disagree": 0}, "on_each_pair's_order": {"agree": 3, "disagree": 0}, "mean_difference": -0.08, "mean_absolute_difference_as_percent_of_the_mean_size": 0.9, "mean_absolute_difference_in_changes_between_members_as_percent_of_their_mean_size": 7.8}, "r²SCAN-D4 against ωB97M-V": {"on_each_member's_sign": {"agree": 3, "disagree": 0}, "on_each_pair's_order": {"agree": 3, "disagree": 0}, "mean_difference": -0.263, "mean_absolute_difference_as_percent_of_the_mean_size": 3.1, "mean_absolute_difference_in_changes_between_members_as_percent_of_their_mean_size": 21.6}, "B2GP-PLYP-D3(BJ) against ωB97M-V": {"on_each_member's_sign": {"agree": 3, "disagree": 0}, "on_each_pair's_order": {"agree": 3, "disagree": 0}, "mean_difference": -0.163, "mean_absolute_difference_as_percent_of_the_mean_size": 1.9, "mean_absolute_difference_in_changes_between_members_as_percent_of_their_mean_size": 15.6}, "CCSD(T) against ωB97M-V": {"on_each_member's_sign": {"agree": 3, "disagree": 0}, "on_each_pair's_order": {"agree": 3, "disagree": 0}, "mean_difference": -0.0733, "mean_absolute_difference_as_percent_of_the_mean_size": 1.5, "mean_absolute_difference_in_changes_between_members_as_percent_of_their_mean_size": 15.6}}}, {"quantity": "the adiabatic ionisation energy, in eV", "methods_and_checks": ["Single points in PySCF, in a triple-zeta basis with diffuse functions (quadruple zeta for CCSD(T)), on ωB97X-D3(BJ) structures, with a shared spin–orbit shift and, unless the value is vertical, zero-point energy. A member may never have been made. Each ion has the lowest form that any start reached. Other isomers weren't searched for, and may lie lower. The check that follows covers only the members that are marked as within it. On 23 measured adiabatic ionisation energies of transition metals' compounds (small oxides, carbonyls, Cp compounds and three monofluorides), ωB97M-V is off by a mean of 0.22 eV (2.9%), which passes the limit of 5% that was set beforehand, as do its trends."], "members": [{"member": "MoMe3", "ωB97M-V": 7.43, "PBE0-D3(BJ)": 7.43, "r²SCAN-D4": 7.39, "B2GP-PLYP-D3(BJ)": 7.4, "CCSD(T)": 7.5}, {"member": "MoMeCl2", "ωB97M-V": 8.46, "PBE0-D3(BJ)": 8.36, "r²SCAN-D4": 8.2, "B2GP-PLYP-D3(BJ)": 8.29, "CCSD(T)": 8.39}, {"member": "MoCl3", "ωB97M-V": 9.11, "PBE0-D3(BJ)": 8.98, "r²SCAN-D4": 8.77, "B2GP-PLYP-D3(BJ)": 8.86, "CCSD(T)": 8.98}], "agreement": {"margin": 0.05, "all methods": {"on_each_member's_sign": {"agree": 3, "disagree": 0}, "on_each_pair's_order": {"agree": 3, "disagree": 0}}, "PBE0-D3(BJ) against ωB97M-V": {"on_each_member's_sign": {"agree": 3, "disagree": 0}, "on_each_pair's_order": {"agree": 3, "disagree": 0}, "mean_difference": -0.0767, "mean_absolute_difference_as_percent_of_the_mean_size": 0.9, "mean_absolute_difference_in_changes_between_members_as_percent_of_their_mean_size": 7.7}, "r²SCAN-D4 against ωB97M-V": {"on_each_member's_sign": {"agree": 3, "disagree": 0}, "on_each_pair's_order": {"agree": 3, "disagree": 0}, "mean_difference": -0.213, "mean_absolute_difference_as_percent_of_the_mean_size": 2.6, "mean_absolute_difference_in_changes_between_members_as_percent_of_their_mean_size": 17.9}, "B2GP-PLYP-D3(BJ) against ωB97M-V": {"on_each_member's_sign": {"agree": 3, "disagree": 0}, "on_each_pair's_order": {"agree": 3, "disagree": 0}, "mean_difference": -0.15, "mean_absolute_difference_as_percent_of_the_mean_size": 1.8, "mean_absolute_difference_in_changes_between_members_as_percent_of_their_mean_size": 13.1}, "CCSD(T) against ωB97M-V": {"on_each_member's_sign": {"agree": 3, "disagree": 0}, "on_each_pair's_order": {"agree": 3, "disagree": 0}, "mean_difference": -0.0433, "mean_absolute_difference_as_percent_of_the_mean_size": 1.1, "mean_absolute_difference_in_changes_between_members_as_percent_of_their_mean_size": 11.9}}}, {"quantity": "the adiabatic electron affinity, in eV", "methods_and_checks": ["Single points in PySCF, in a triple-zeta basis with diffuse functions (quadruple zeta for CCSD(T)), on ωB97X-D3(BJ) structures, with a shared spin–orbit shift and, unless the value is vertical, zero-point energy. A member may never have been made. Each ion has the lowest form that any start reached. Other isomers weren't searched for, and may lie lower. The check that follows covers only the members that are marked as within it. On 36 measured adiabatic electron affinities of transition metals' compounds (mostly oxides and carbonyls, with only two halides), ωB97M-V is off by a mean of 0.20 eV (9.8%), which passes the limit of 12% that was set beforehand, as do its trends."], "members": [{"member": "MoMe3", "note": "The methods disagree on the spin of MoMe3⁻: the triplet is lower in r²SCAN-D4, by up to 0.08 eV. The relaxed MoMe3⁻ is taken as the quintet in every method.", "ωB97M-V": 0.36, "PBE0-D3(BJ)": 0.26, "r²SCAN-D4": 0.15, "B2GP-PLYP-D3(BJ)": 0.27, "CCSD(T)": 0.45}, {"member": "MoMeCl2", "ωB97M-V": 2.11, "PBE0-D3(BJ)": 2.04, "r²SCAN-D4": 1.99, "B2GP-PLYP-D3(BJ)": 2.05, "CCSD(T)": 2.14}, {"member": "MoCl3", "ωB97M-V": 2.52, "PBE0-D3(BJ)": 2.4, "r²SCAN-D4": 2.31, "B2GP-PLYP-D3(BJ)": 2.39, "CCSD(T)": 2.48}], "agreement": {"margin": 0.05, "all methods": {"on_each_member's_sign": {"agree": 3, "disagree": 0}, "on_each_pair's_order": {"agree": 3, "disagree": 0}}, "PBE0-D3(BJ) against ωB97M-V": {"on_each_member's_sign": {"agree": 3, "disagree": 0}, "on_each_pair's_order": {"agree": 3, "disagree": 0}, "mean_difference": -0.0967, "mean_absolute_difference_as_percent_of_the_mean_size": 5.8, "mean_absolute_difference_in_changes_between_members_as_percent_of_their_mean_size": 2.3}, "r²SCAN-D4 against ωB97M-V": {"on_each_member's_sign": {"agree": 3, "disagree": 0}, "on_each_pair's_order": {"agree": 3, "disagree": 0}, "mean_difference": -0.18, "mean_absolute_difference_as_percent_of_the_mean_size": 10.8, "mean_absolute_difference_in_changes_between_members_as_percent_of_their_mean_size": 4.2}, "B2GP-PLYP-D3(BJ) against ωB97M-V": {"on_each_member's_sign": {"agree": 3, "disagree": 0}, "on_each_pair's_order": {"agree": 3, "disagree": 0}, "mean_difference": -0.0933, "mean_absolute_difference_as_percent_of_the_mean_size": 5.6, "mean_absolute_difference_in_changes_between_members_as_percent_of_their_mean_size": 3.2}, "CCSD(T) against ωB97M-V": {"on_each_member's_sign": {"agree": 3, "disagree": 0}, "on_each_pair's_order": {"agree": 3, "disagree": 0}, "mean_difference": 0.0267, "mean_absolute_difference_as_percent_of_the_mean_size": 3.2, "mean_absolute_difference_in_changes_between_members_as_percent_of_their_mean_size": 6.0}}}, {"quantity": "the peak of the total cross section for ionisation by electrons, in Å²", "methods_and_checks": ["The binary-encounter-Bethe (BEB) model, on PySCF's Hartree–Fock orbitals with its threshold moved to DFT's ionisation energy, or on G₀W₀'s levels from ωB97X-D3(BJ). Both have core potentials beyond Ne. On 1 measured peak cross section of a transition metal's compound, BEB on Hartree–Fock's levels is off by 0.30 Å² (2.0%), but that is too few to judge."], "members": [{"member": "MoMe3", "BEB on Hartree–Fock's levels": 14.8, "BEB on G₀W₀'s levels": 17.2}, {"member": "MoMeCl2", "BEB on Hartree–Fock's levels": 13.5, "BEB on G₀W₀'s levels": 15.8}, {"member": "MoCl3", "BEB on Hartree–Fock's levels": 13.3, "BEB on G₀W₀'s levels": 15.2}], "agreement": {"BEB on G₀W₀'s levels against BEB on Hartree–Fock's levels": {"on_each_member's_sign": {"agree": 3, "disagree": 0}, "on_each_pair's_order": {"agree": 3, "disagree": 0}, "mean_difference": 2.2, "mean_absolute_difference_as_percent_of_the_mean_size": 15.9, "mean_absolute_difference_in_changes_between_members_as_percent_of_their_mean_size": 33.3}}}, {"quantity": "the mean static electronic polarisability, in Å³", "methods_and_checks": ["ωB97M-V without its VV10 term, in PySCF, with all electrons in x2c-TZVPPall and diffuse functions. The polarisability is the electronic part alone, from the dipole in small static fields. The check that follows covers only the members that are marked as within it. On 16 measured polarisabilities (of hydrides, halides, three metallocenes and OsO4), ωB97M-V is off by a mean of 0.31 Å³ (3.6%), which passes the limit of 6% that was set beforehand, as do its trends."], "members": [{"member": "MoMe3", "ωB97M-V": 13.6}, {"member": "MoMeCl2", "ωB97M-V": 12.6}, {"member": "MoCl3", "ωB97M-V": 12.4}]}]}